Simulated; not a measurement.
{"formula": "LaNi12B6", "space_group": "Cmc2_1", "property": "the elastic constants, and the bulk, shear and Young's moduli, in a hybrid", "method": {"name": "small strains in a hybrid, starting from the crystal as relaxed in r²SCANh", "program": "dft", "run_in": "r²SCANh", "in_general": "The crystal is strained slightly along each independent direction, in the hybrid that relaxed it and its own magnetic order. Each cell's atoms are relaxed on a coarse k-mesh, and r²SCAN's change of stress on a fine one corrects for that, except in a magnetic or correlated insulator, or where a strain nearly closes r²SCAN's gap. The moduli are Hill's means at 0 K. The DFT code relaxes the crystal and each strained cell's atoms, and gives the stresses. Our own scripts combine them and fit the constants.", "caveats": ["Those differ slightly, which adds to the error of any difference between the runs, and can by itself fail a check."]}, "caution": "Some of these results are doubtful; see the notes after them.", "structure": {"cell": {"a": 9.507, "b": 7.329, "c": 10.973}, "sites": [["La", "4a", 0, 0.1677, -0.0008], ["Ni", "4a", 0, 0.2233, 0.399], ["Ni", "4a", 0, 0.4294, 0.5843], ["Ni", "8b", 0.1333, 0.0127, 0.2421], ["Ni", "8b", 0.1331, 0.3296, 0.7634], ["Ni", "8b", 0.1327, 0.3417, 0.2253], ["Ni", "8b", 0.1816, 0.1897, 0.5621], ["Ni", "8b", 0.1896, 0.4664, 0.4324], ["B", "4a", 0, 0.1658, 0.6679], ["B", "4a", 0, 0.4835, 0.3356], ["B", "8b", 0.2052, 0.1908, 0.3771], ["B", "8b", 0.2121, 0.4664, 0.613]], "relaxed_in": "r²SCANh", "starting_structure": "a measured one from the Crystallography Open Database"}, "values": {"bulk_modulus_in_GPa": 209, "shear_modulus_in_GPa": 103, "Young's_modulus_in_GPa": 265}, "notes_on_the_results": {"notes": ["The DFT code strained the relaxed crystal in r²SCANh. Its largest moment is 0.09 μB. Its stresses are corrected for a coarse k-mesh by runs of r²SCAN. r²SCAN has next to no gap there, so a second coarse mesh checks that correction. With unscreened exchange a metal's shear constants may be further off.", "Elastic constants in GPa (atoms relaxed under strains of about 2%, x along a and y in the plane of a and b): C₁₁ = 371, C₁₂ = 128, C₁₃ = 142, C₂₂ = 360, C₂₃ = 137, C₃₃ = 334, C₄₄ = 109, C₅₅ = 108, C₆₆ = 82.5.", "A polycrystal, by Hill's mean: bulk modulus 209 GPa, shear modulus 103 GPa, Young's modulus 265 GPa, Poisson's ratio 0.29.", "With 18 k-points on the coarse mesh in place of 16, the bulk and shear moduli are 209 and 102 GPa, and single strains' stiffnesses move by up to 3%.", "Held at r²SCANh's lattice and not its own, and with its atoms relaxed, r²SCAN gives a bulk modulus of 213 GPa and a shear modulus of 104 GPa."], "on_the_method": {"caveats": ["The DFT code strained the relaxed crystal in r²SCANh. Its largest moment is 0.09 μB. Its stresses are corrected for a coarse k-mesh by runs of r²SCAN.", "r²SCAN has next to no gap there, so a second coarse mesh checks that correction. With unscreened exchange a metal's shear constants may be further off.", "With 18 k-points on the coarse mesh in place of 16, the bulk and shear moduli are 209 and 102 GPa, and single strains' stiffnesses move by up to 3%."]}}, "run_times": {"this_calculation": ["r²SCAN relaxation in a fixed cell for the elastic constants, 14 runs (38 atoms, 320 k-points, spin-polarised, 6 steps): 29 min to 1.8 h each on 16 vCPUs, summing to 14 h.", "r²SCANh relaxation in a fixed cell for the elastic constants, 14 runs (38 atoms, 16 k-points, spin-polarised): from 15 min (5 steps) to 45 min (6 steps) on 32 vCPUs, summing to 6.6 h.", "r²SCAN single point for the elastic constants, 13 runs (38 atoms): from 19 s (16 k-points) to 70 s (18 k-points) on 4 vCPUs, summing to 10 min.", "r²SCAN single point for the elastic constants, 7 runs (38 atoms, 320 k-points): 97 s to 5.8 min each on 16 vCPUs (AMD EPYC), summing to 24 min.", "r²SCANh single point for the elastic constants, 6 runs (38 atoms, 18 k-points): 2.4 to 5.1 min each on 32 vCPUs, summing to 21 min.", "Together these used 457 vCPU-hours."]}}